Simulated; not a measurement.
{"property": "core-level binding energies and their shifts (XPS)", "surface": "hydroxylated monoclinic HfO₂(-111), with 2.3 terminal OH, 2.3 bridging OH and 2.3 H₂O per nm²", "species": "iPrOH (isopropanol), adsorbed whole. Its O is bonded to 1 Hf of the surface. It donates 1 hydrogen bond.", "structure_from": "r²SCAN+rVV10 in our DFT code relaxed it, after a search with a learned potential. It's the lowest structure found in which the adsorbate stays whole, and its reactions, which may lead lower, weren't searched for. In that functional it lies at -1.30 eV from the clean slab and the free adsorbate.", "series": ["Core levels after adsorption of water and the alcohols, ROH, on hydroxylated monoclinic HfO₂(-111), with 2.3 terminal OH, 2.3 bridging OH and 2.3 H₂O per nm², changing the group R", "Core levels after adsorption of iPrOH on monoclinic HfO₂(-111), changing how the surface is ended"], "slab": "The slab was cut from the bulk crystal, with 3 trilayers, of which the lowest is held. Water was partly split on it, at places that were sought with the learned potential PET-MAD and ranked in r²SCAN+rVV10. Its back has the same ending, which is held too. Here its cell has 32 H, 85 O, 36 Hf and 3 C in all, on 1.31 nm², which makes 0.76 of the added species per nm².", "definition": "A binding energy is the energy that takes one electron out of that atom's core shell, with the other electrons relaxed and the nuclei held, as in the main line of an X-ray photoelectron spectrum (XPS). It counts from the clean face's vacuum level, with the substrate's own lines held where they are on the clean face, as spectra are aligned in practice. A measured spectrum counts from the sample's Fermi level, and so lies several eV lower, so it's the distances between the lines here, the substrate's included, that compare with one. A shift is this line less the other, so that a positive one is a higher binding energy. Its initial-state part is the change in the depth of the shell's Kohn–Sham level without a hole, and its final-state part is the rest, which is negative where the hole is better screened. Satellites, multiplets and vibrations are left out.", "method": "Plane-wave PAW DFT in VASP 6.6.1, in r²SCAN, HSE06 and PBEsol, all on that one structure, with a cutoff of 450 eV, real-space projectors, Gaussian smearing of 0.05 eV, the Γ point, and the Coulomb kernel cut off across the vacuum. The PAW files are H, O, Hf_sv_GW and C. Each energy is the difference of two self-consistent total energies, with and without the hole (ΔSCF). The hole is spherical and has no spin, and the rest of the core is frozen. The runs have no spin. The electron leaves the slab. Our own classical correction turns the thin slab, with a hole in every cell, into a thick solid with one hole. It treats the hole as a charge in a layered dielectric (after Komsa and Pasquarello, Phys. Rev. Lett. 110, 095505, 2013), whose permittivity is the slab's own answer to a field in r²SCAN. With a hole the bands' fillings are held, with few or no empty bands, so VASP's warnings of too few bands and of their order are expected. The energy is minimised until a step gains under 3 meV, or for at most 16 steps (twice, if those still gain over 30), in PBEsol from the ground state's orbitals, and then in each other functional from the last one's. That aims at the state which grows out of the ground state, though where the hole pulls an empty level down, electrons can drift into it. Charges are Bader's, from critic2, and count the hole's own. They're only a rough guide to a shift, since a hole makes its atom's basin swell, and the border between two atoms of one element moves easily. So a species' gain of Bader electrons overstates what the hole draws from the slab, most of all where its atom is bonded to the surface. A bond here is a distance within about 0.4 Å of the sum of two covalent radii.", "scale": "The calculation gives only differences, so each functional is made to match one measured line of each element, which no shift depends on: O 1s at 539.9 eV in H2O gas (as given by Ozaki et al., 2016); C 1s at 290.84 eV in CH4 gas (as given by Wang and Chong, 2025); Hf 4f7/2 at 14.2 eV from the Fermi level in hafnium (as given by the X-Ray Data Booklet), with HSE06 made to match r²SCAN on HfCl4 gas instead. ", "known_errors": "Our lab check was on OH, water and small molecules on oxides, half of them on TiO₂. r²SCAN missed 14 measured shifts between two lines of one element in one sample by 0.30 eV on average, or 11% of their mean size (HSE06 by 0.31 eV and PBEsol by 0.29 eV), and by 1.1 at most, and had the right sign in 14 of the 14 of 0.2 eV or more. It missed 4 distances between lines of unlike elements by 0.34 eV on average, or 0.16% (HSE06 by 0.26 eV and PBEsol by 0.53 eV), and by 0.5 at most. That met our own marks. It had no case like this one, with such a species on this sort of substrate, so these values' errors may be larger. A transition metal's own line in a compound is less sure: r²SCAN missed 6 measured shifts of Ti, Cr, Fe and Co between gases by 0.45 eV on average, or 18% (HSE06 by 0.30 eV). The scale of Hf is set in a metallic crystal, and carries over to other materials less well. On such scales r²SCAN's binding energies of gases were off from measurements by -0.1 to +0.1 eV for Sn, -1.2 to -0.3 eV for Ti, -1.1 to -0.3 eV for Cr, +0.3 to +0.4 eV for Fe and +0.2 to +0.9 eV for Co (at most 0.3%), and no other element was tested. A distance between such a line and another element's has that error too, and shifts between like compounds should be surer. On the molecules by which we chose the PAW files, r²SCAN's shifts differed on average from those of all-electron PySCF, whose whole core relaxes, by 0.03 eV for O (2%; 8 molecules; 0.05 eV in the final-state part alone), 0.05 eV for C (1%; 10 molecules; 0.03 eV in the final-state part alone) and 0.04 eV for Hf (2%; 3 molecules; 0.25 eV in the final-state part alone). In tests on a few insulators and semiconductors, a line moved by 0.03 eV on average and 0.16 at most with the holes twice as far apart, at the same coverage (21 holes, in PBEsol); by 0.03 eV on average and 0.10 at most with a thicker slab (9 holes, in PBEsol); by 0.01 eV on average and 0.08 at most with a finer k-mesh (15 holes, in PBEsol); by 0.03 eV on average and 0.13 at most with a cutoff of 600 eV and exact projectors (9 holes, in r²SCAN). Between our thin slabs of one compound, the distance of the substrate's own lines from each other varies by up to about 0.4 eV (0.7 in SrTiO₃). No shift of a surface species from a free molecule was checked against measurements, and such a one also has the error of the face's vacuum level. The lines are for this coverage, and include the field of the species in the other cells. In three PBEsol tests outside metals, a quarter of the coverage moved a line by 0.14 to 0.37 eV, or 14 to 27% of the species' change to the vacuum level. A line also depends on its structure: bonds 0.02 Å shorter moved one molecule's Hf 4f by 0.22 eV.", "substrate": {"about": "Its own lines are of a hole on one atom near the clean slab's middle, which is only 5 Å under its outermost atoms, moved by their initial-state shifts to the mean of that element's atoms there.", "binding_energy_eV": {"Hf 4f7/2": {"r²SCAN": 20.85, "HSE06": 20.83, "PBEsol": 20.5}, "O 1s": {"r²SCAN": 534.74, "HSE06": 534.72, "PBEsol": 534.89}}, "standard_deviation_of_those_atoms'_levels_in_r²SCAN_eV": {"Hf": 0.04, "O": 0.27}, "electronic_permittivity_in_the_slab's_middle_in_r²SCAN": 4.5, "change_of_the_vacuum_level_from_the_clean_face's_in_r²SCAN_eV": -0.5}, "lines": [{"line": "O 1s", "atom": "O1", "which_is": "O in iPrOH, bonded to H and C, and to Hf of the surface", "atoms_like_it_with_itself": 1, "bond_lengths_ang": {"H": [0.99], "C": [1.45], "surface Hf": [2.31]}, "hydrogen_bonds": ["donated to O, 1.75 Å from the H"], "height_over_the_clean_face's_outermost_heavy_atom_ang": 0.3, "binding_energy_eV": {"r²SCAN": 538.02, "HSE06": 538.04, "PBEsol": 538.02}, "shifts": [{"from": "the substrate's own line", "eV": {"r²SCAN": 3.28, "HSE06": 3.32, "PBEsol": 3.13}, "initial-state_part_in_r²SCAN_eV": 2.04, "final-state_part_in_r²SCAN_eV": 1.24}, {"from": "free iPrOH's O bonded to H and C", "eV": {"r²SCAN": -0.47, "HSE06": -0.45, "PBEsol": -0.55}, "initial-state_part_in_r²SCAN_eV": 1.43, "final-state_part_in_r²SCAN_eV": -1.9}], "in_r²SCAN": {"bader_charge_without_and_with_the_hole_e": [-1.26, -0.79], "species'_gain_of_bader_electrons_with_the_hole": 0.17, "correction_for_the_hole's_images_already_included_eV": 2.74}}, {"line": "C 1s", "atom": "C2", "which_is": "C in iPrOH, bonded to H, O and 2 C", "atoms_like_it_with_itself": 1, "bond_lengths_ang": {"H": [1.1], "O": [1.45], "C": [1.51, 1.51]}, "height_over_the_clean_face's_outermost_heavy_atom_ang": 1.5, "binding_energy_eV": {"r²SCAN": 291.88, "HSE06": 291.97, "PBEsol": 291.85}, "shifts": [{"from": "free iPrOH's C bonded to H, O and 2 C", "eV": {"r²SCAN": -0.37, "HSE06": -0.33, "PBEsol": -0.46}, "initial-state_part_in_r²SCAN_eV": 0.88, "final-state_part_in_r²SCAN_eV": -1.25}], "in_r²SCAN": {"bader_charge_without_and_with_the_hole_e": [0.46, -0.6], "species'_gain_of_bader_electrons_with_the_hole": 0.13, "correction_for_the_hole's_images_already_included_eV": 2.9}}, {"line": "C 1s", "atom": "C3", "which_is": "C in iPrOH, bonded to 3 H and C", "atoms_like_it_with_itself": 2, "bond_lengths_ang": {"H": [1.09, 1.09, 1.09], "C": [1.51]}, "height_over_the_clean_face's_outermost_heavy_atom_ang": 2.0, "binding_energy_eV": {"r²SCAN": 290.22, "HSE06": 290.25, "PBEsol": 290.18}, "shifts": [{"from": "free iPrOH's C bonded to 3 H and C", "eV": {"r²SCAN": -0.34, "HSE06": -0.32, "PBEsol": -0.41}, "initial-state_part_in_r²SCAN_eV": 0.78, "final-state_part_in_r²SCAN_eV": -1.12}], "in_r²SCAN": {"bader_charge_without_and_with_the_hole_e": [0.01, -1.1], "species'_gain_of_bader_electrons_with_the_hole": 0.09, "correction_for_the_hole's_images_already_included_eV": 2.97}}, {"line": "Hf 4f7/2", "atom": "Hf4", "which_is": "surface Hf bonded to 6 O, and to O of the species", "atoms_like_it_with_itself": 1, "bond_lengths_ang": {"O": [2.03, 2.05, 2.13, 2.15, 2.19, 2.28], "species O": [2.31]}, "height_over_the_clean_face's_outermost_heavy_atom_ang": -2.0, "binding_energy_eV": {"r²SCAN": 21.14, "HSE06": 21.14, "PBEsol": 20.77}, "shifts": [{"from": "the substrate's own line", "eV": {"r²SCAN": 0.28, "HSE06": 0.31, "PBEsol": 0.26}, "initial-state_part_in_r²SCAN_eV": 0.17, "final-state_part_in_r²SCAN_eV": 0.11}], "in_r²SCAN": {"bader_charge_without_and_with_the_hole_e": [2.67, 2.82], "correction_for_the_hole's_images_already_included_eV": 2.41}}], "agreement_of_the_functionals": {"shifts_whose_sign_they_agree_on": 5, "shifts_whose_sign_they_disagree_on": 0, "their_mean_span": "0.11 eV, or 11% of the shifts' mean size"}, "clean_face's_top_atoms'_binding_energies_in_r²SCAN_eV": ["O bonded to 2 H and Hf, 0.0 Å deep: 537.98", "Hf bonded to 6 O, 2.1 Å deep: 21.13", "O bonded to H and Hf, 0.3 Å deep: 535.97", "O bonded to H and 2 Hf, 1.0 Å deep: 536.33", "Hf bonded to 7 O, 2.6 Å deep: 21.05", "O bonded to 3 Hf, 1.7 Å deep: 534.41", "O bonded to 4 Hf, 3.0 Å deep: 535.10", "O bonded to 3 Hf, 2.3 Å deep: 534.28"], "structure": {"about": "In Å, with z along the outward normal. The atoms with lines are numbered, and the rest of the species and the slab's nearest atoms follow.", "cell_ang": [[11.87, 0.0, 0.0], [-4.945, 11.033, 0.0], [0.0, 0.0, 25.0]], "atoms": ["O1 0.00 0.00 0.00", "C2 0.73 0.03 1.26", "C3 0.96 -1.39 1.70", "Hf4 0.49 -0.33 -2.23", "C -0.08 0.84 2.25", "H 0.01 -1.93 1.77", "H 1.62 -1.90 0.99", "H 1.44 -1.41 2.68", "H 1.69 0.53 1.07", "H -0.25 1.85 1.88", "H -1.05 0.37 2.43", "H 0.45 0.91 3.20", "H -0.37 0.89 -0.21", "O -0.67 1.59 -1.79", "H 0.94 -3.44 -0.11", "O 1.51 -1.19 -3.77", "O 1.74 1.27 -2.50", "O -1.25 -0.25 -3.45", "O -0.45 -2.25 -1.99", "O 2.25 -1.19 -1.26", "H 2.75 -0.48 -0.82", "H 2.15 2.52 -0.25", "O 3.43 1.58 -0.57", "H -1.95 -1.79 -0.07", "O 1.31 3.09 -0.26", "O 0.62 -4.34 -0.27", "H 4.24 1.61 -0.06", "H 1.45 -4.92 -0.24", "Hf 0.62 3.11 -2.48", "Hf 3.25 -2.12 -2.92", "Hf -2.50 -1.84 -2.63", "O -2.76 -1.89 -0.57", "Hf -2.38 1.58 -2.93", "H 1.63 4.00 -0.16", "H -2.96 3.23 -0.82"]}, "run_times": ["the ground state of a slab in VASP, in PBEsol and then r²SCAN and then HSE06, with its answer to a field (156 atoms): 4,070 s on 16 vCPUs (Intel Xeon).", "a core hole of a slab in VASP, in PBEsol and then r²SCAN and then HSE06, 4 runs (156 atoms): 2,552 to 4,043 s each on 16 vCPUs (AMD EPYC, Intel Xeon)."]}